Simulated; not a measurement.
{"reaction": "[Te(C₆H₅O₇)(OH)₄]⁻ ⇌ [TeO(C₆H₅O₇)(OH)₃]²⁻ + H⁺", "what": "Loss of a proton from Te(VI) with 1 × citrate, at a net charge of −1", "ligand": {"name": "citrate", "as_a_neutral_molecule": "C₆H₈O₇", "SMILES_without_its_movable_protons,_and_with_its_donors_numbered": "[O-:1]C(CC([O-:4])=[O:5])(CC([O-:6])=[O:7])C([O-:2])=[O:3]"}, "about": "An equilibrium in water at 25 °C and infinite dilution, of the sort that decides what wet etches, cleans and polishes dissolve and keep in solution. A complex here has one central atom, and is given in its lowest form found, with whatever number of bound waters that has. Ions and ligands are crossed to fill series, so many of these species would really precipitate, polymerise or react further, or form too slowly to be seen, and none of that is considered.", "series": ["Loss of a proton from M(VI) with 1 × citrate, at a net charge of −1", "Loss of a proton from Te(VI) with 1 × L, at a net charge of −1", "Loss of a proton from Te(VI) with n × citrate, at a net charge of −1", "Loss of a proton from Te(VI) with 1 × citrate, at a net charge of q"], "method": {"solvent": "There are two models of the water, both inside a continuum. The fuller one gives each solute 12 explicit outer waters, beyond any that are bound to its centre. The other has no outer waters. The continuum has no hydrogen bonds, and hydrates small or highly charged ions too weakly, so without outer waters a reaction that neutralises charge is often too favourable by many powers of ten.", "structures": "The learned potential OrbMol-v2, with a cheap continuum and corrections from DFT, searched the number of bound waters, the donors, the protons' places, the shape and the conformation. The lowest forms were then relaxed in B3LYP-D4 by PySCF, in C-PCM water with SMD's radii, with def2-SVP on H to F, def2-TZVP on heavier atoms (less the main groups' f functions), and diffuse functions on N, chalcogens and halogens. They were ranked by their free energy in ωB97M-V, the main method, less 8 kJ/mol for each bound water, which is our estimate of its gain from outer waters. The lowest was given outer waters, as were any close second and any likely form with one or two more bound waters, which may last only among outer ones. The lowest of those was then taken, by that method and the potential's vibrations, or by DFT's own where those were in doubt. It's used in every method. The model with no outer waters uses the form from which that cluster was begun, which needn't be its own lowest. Except under its clusters, a species is described below as it is with no outer waters.", "outer_waters": "The learned potential searched about 250 arrangements of the outer waters on that form, and B3LYP-D4 relaxed the whole of the likeliest cluster in which the solute keeps its protons and ligands. Its vibrations are from one-sided differences of DFT's forces, less the potential's estimate of their anharmonic error. A solute X has the chemical potential of X(H₂O)₁₂, less that of (H₂O)₁₂ at a twelfth of the liquid's concentration. One minimum so stands for the liquid's many arrangements. Bound waters may come off as it relaxes, which leaves more than 12 outer ones, and those further ones are subtracted at water's own chemical potential. The solute's conformation isn't searched again among the waters, so it may keep an inner hydrogen bond that they would really open. A free ligand, or an ion with only water's ligands, usually has the mean of two or three independent searches. Any CCSD(T) value with outer waters is ωB97M-V's, plus what CCSD(T) changes in the reaction without them, in which each proton is for this counted as H₃O⁺ less H₂O. There is none if a species has another form among the waters.", "free_energies": "All methods share the terms for nuclear motion: a rigid rotor with B3LYP-D4's unscaled harmonic vibrations, from differences of its forces, with Grimme's free-rotor entropy for modes under about 100 cm⁻¹. Small imaginary wavenumbers, which waters' nearly free turns often give, count as real. The terms include the spin's multiplicity and the symmetry number, which for a complex and its clusters is that of its donors on the nearest ideal polyhedron, halved if it's chiral and its ligand isn't. A linear complex has the whole molecule's, if that is larger. Other forms, conformers and orbital degeneracy aren't counted. Solutes are at 1 mol/L, and water is the pure liquid.", "energies": "Final energies are single points by PySCF, in the def2-TZVPD basis with density fitting, in SMD's continuum of water at 25 °C, with SMD18's radii for Br and I and at least 2 Å for each metal. Elements past Kr have def2's scalar-relativistic core potentials, and there is no other relativity, no spin–orbit coupling and no counterpoise correction. The second continuum is C-PCM, with 1.2 times the van der Waals radii (1.32 Å for H, and at least 2.4 Å for metals) and no surface tensions. The values in a vacuum are on the same structures. There most ions with two or more negative charges don't bind their last electrons, which only the basis holds in.", "water": "With outer waters, a water molecule's chemical potential is the step from (H₂O)₁₂ to (H₂O)₁₃, by the means of about 16 searches of each. Without them, it's that of one molecule in the continuum, at 55.34 mol/L.", "protons": "With outer waters, the proton's chemical potential is calculated, as the step from (H₂O)₁₂ to H⁺(H₂O)₁₂. Without them it isn't calculated: its hydration free energy is −1112.5 kJ/mol, which Tissandier and colleagues derived from measurements (as given by Kelly, Cramer and Truhlar, J. Phys. Chem. B 111, 408).", "properties": "Charges, spins and Wiberg's bond orders are of ωB97M-V's orbitals in SMD, in intrinsic atomic orbitals that are built on the free atoms' Hartree–Fock orbitals. The frontier levels are that calculation's too, where the lowest empty one is often a diffuse state, and the dipole is about the centre of mass.", "tests": "Of 464 species that were searched again with twice the starts, 13 came out over 14 kJ/mol lower with outer waters, which is 2.5 powers of ten in a constant, and 13 as much higher. The largest fall was 25 kJ/mol. Of 925 searches of outer waters on ions that had several, 1 ended over 25 kJ/mol above their middle one, or the lower of two. Such a stray is left out, but wouldn't be noticed in a complex with a ligand, which nearly always has only one. In 189 reactions with no outer waters, ωB97M-V/def2-QZVPPD was 2.9 kJ/mol from the main method on average (4.2% of their free energies' mean size). In 189 reactions with no outer waters, ωB97M-V by Psi4 was 0.9 kJ/mol from the main method on average (1.3% of their free energies' mean size).", "runs": "The runs below include those on rival forms, whose warnings needn't apply to the forms that are used."}, "results": [{"model": "with 12 outer waters", "equation": "[Te(C₆H₅O₇)(OH)₄]⁻ ⇌ [TeO(C₆H₅O₇)(OH)₃]²⁻ + H⁺", "known_error": "Against 183 pKa values of complexes and oxoacids that were measured, or follow from measured constants, ωB97M-V's values with 12 outer waters were 1.6 powers of ten off on average (26% of their mean size), with a mean error of −0.3. The other methods' average misses were: PBE0-D3(BJ) 2.2, r²SCAN-D4 2.6, CCSD(T) 2.1 (on 81). Between like-charged cases that differ only in the ion or the ligand, the 1548 changes were off by 55% of their measured mean size, and 90% of the 1221 of a power of ten or more had the right sign. Within one oxidation state, the 563 changes were off by 80% of their measured mean size, and 85% of the 362 of a power of ten or more had the right sign. The check of ωB97M-V, whose marks were 2 powers of ten, 50% and 85%, was missed. For the 29 with this case's charges, the mean error was +0.0, with a standard deviation of 1.6. For the 2 with this ion, the mean error was −0.5. For the 13 with this ligand, the mean error was −0.9, with a standard deviation of 1.4.", "scatter": "Independent searches of one solute's outer waters scatter by about 6 kJ/mol, which here is a standard deviation of about 1.4 in the value.", "pKa": {"ωB97M-V": 2.5, "PBE0-D3(BJ)": 3.6, "r²SCAN-D4": 2.7}, "agreement": "The 3 methods agree in sign, and span 1.1, or 44% of ωB97M-V's value. They share the structures and the model of the water, whose errors aren't in that spread."}, {"model": "with no outer waters", "equation": "[Te(C₆H₅O₇)(OH)₄]⁻ ⇌ [TeO(C₆H₅O₇)(OH)₃]²⁻ + H⁺", "known_error": "Against 184 pKa values of complexes and oxoacids that were measured, or follow from measured constants, ωB97M-V's values with no outer waters were 3.7 powers of ten off on average (61% of their mean size), with a mean error of −1.6. The other methods' average misses were: PBE0-D3(BJ) 3.7, r²SCAN-D4 3.6, LC-ωPBE-D3(BJ) 3.8, CCSD(T) 4.3 (on 98). Between like-charged cases that differ only in the ion or the ligand, the 1583 changes were off by 91% of their measured mean size, and 87% of the 1256 of a power of ten or more had the right sign. Within one oxidation state, the 564 changes were off by 118% of their measured mean size, and 85% of the 363 of a power of ten or more had the right sign. The check of ωB97M-V, whose marks were 2 powers of ten, 50% and 85%, was missed. For the 29 with this case's charges, the mean error was +2.8, with a standard deviation of 2.9. For the 2 with this ion, the mean error was +1.6. For the 13 with this ligand, the mean error was −1.4, with a standard deviation of 2.1.", "pKa": {"ωB97M-V": 1.7, "PBE0-D3(BJ)": 5.5, "r²SCAN-D4": 4.1, "LC-ωPBE-D3(BJ)": 5.0}, "agreement": "The 4 methods agree in sign, and span 3.8, or 224% of ωB97M-V's value. They share the structures and the model of the water, whose errors aren't in that spread.", "in_another_continuum": {"ωB97M-V in C-PCM": 2.8}}], "free_energy's_parts_kJ_per_mol": {"ωB97M-V energy in a vacuum": 1611.5, "ωB97M-V SMD solvation": -443.8, "the protons' cited hydration": -1112.5, "B3LYP-D4 nuclear motion, with spin and symmetry": -45.5, "total with no outer waters": 9.6, "ωB97M-V change to the model with outer waters": 4.6, "total with 12 outer waters": 14.2}, "species": [{"species": "[Te(C₆H₅O₇)(OH)₄]⁻", "spin": "singlet", "coordination_number": 6, "shape": "octahedral", "opposite_each_other": ["OH and OH", "OH and alcohol O of C₆H₅O₇", "OH and carboxyl O (like atom 4) of C₆H₅O₇"], "bonds_to_the_centre": [{"donor": "alcohol O of C₆H₅O₇", "B3LYP-D4_lengths_Å": [1.972], "ωB97M-V_bond_orders": [0.58]}, {"donor": "carboxyl O (like atom 4) of C₆H₅O₇", "B3LYP-D4_lengths_Å": [2.047], "ωB97M-V_bond_orders": [0.46]}, {"donor": "OH", "B3LYP-D4_lengths_Å": [1.937, 1.952, 1.961, 1.974], "ωB97M-V_bond_orders": [0.68, 0.64, 0.63, 0.61]}], "ωB97M-V_charges_e": {"Te": 2.81, "C₆H₅O₇": -1.94, "OH, on average": -0.47}, "the_ligands'_movable_protons_are_on": {"carboxyl O (like atom 4)": 1}, "most_positive_proton": {"on": "O", "ωB97M-V_charge_e": 0.422, "B3LYP-D4_bond_length_Å": 0.976}, "ωB97M-V_levels_eV": {"highest filled": -10.015, "lowest empty": -0.627}, "ωB97M-V_dipole_D": 17.1, "ωB97M-V_SMD_solvation_energy_kJ_per_mol": -291.2, "B3LYP-D4_zero_point_energy_kJ_per_mol": 451.9, "symmetry_number": 1, "searched": {"relaxations by the learned potential": 616, "constitutions ranked by DFT": 62, "forms that DFT began to relax": 9}, "other_forms": [{"form": "[TeO(C₆H₅O₇)(OH)₂]⁻", "spin": "singlet", "shape": "octahedral", "donors": {"alcohol O of C₆H₅O₇": 1, "carboxyl O (like atom 4) of C₆H₅O₇": 1, "carboxyl O (like atom 2) of C₆H₅O₇": 1, "OH": 2, "O": 1}, "the_ligands'_movable_protons_are_on": {"carboxyl O (like atom 4)": 1}, "free_energy_above_it_with_no_outer_waters_kJ_per_mol": {"ωB97M-V": -11.1, "PBE0-D3(BJ)": -3.5, "r²SCAN-D4": -3.8, "LC-ωPBE-D3(BJ)": -7.3}}, {"form": "[TeO(C₆H₆O₇)(OH)₃]⁻", "spin": "singlet", "shape": "octahedral", "donors": {"alcohol O of C₆H₆O₇": 1, "carboxyl O (like atom 2) of C₆H₆O₇": 1, "OH": 3, "O": 1}, "the_ligands'_movable_protons_are_on": {"carboxyl O (like atom 4)": 2}, "free_energy_above_it_with_no_outer_waters_kJ_per_mol": {"ωB97M-V": 1.4, "PBE0-D3(BJ)": 3.6, "r²SCAN-D4": 4.2, "LC-ωPBE-D3(BJ)": 3.8}}], "B3LYP-D4_harmonic_wavenumbers_cm⁻¹": "43 64 70 85 106 114 121 136 154 173 193 209 222 238 242 254 259 266 276 280 288 311 339 365 386 416 464 541 553 561 583 596 619 621 652 682 740 762 776 826 860 891 926 948 958 1016 1029 1049 1066 1086 1095 1141 1209 1252 1311 1315 1323 1339 1354 1404 1411 1439 1524 1602 1728 1735 2443 2926 3065 3067 3151 3160 3715 3715 3719", "B3LYP-D4_atoms_Å": "Te 0.000 0.000 0.000; O 0.589 0.959 1.620; C 0.095 2.216 2.084; C -1.422 2.375 1.838; C -1.871 2.372 0.395; O -1.408 1.425 -0.419; O -2.669 3.180 -0.046; C 0.382 2.142 3.607; C -0.261 3.151 4.551; O -0.226 4.424 4.224; O -0.757 2.788 5.611; C 0.875 3.381 1.393; O 1.483 3.163 0.321; O 0.821 4.511 1.959; H -1.776 3.310 2.286; H -1.934 1.538 2.340; H 0.060 1.149 3.942; H 1.472 2.207 3.759; O 1.375 -1.352 0.304; O -0.757 -0.842 -1.602; O 1.265 0.982 -1.090; O -1.290 -0.934 1.166; H 0.207 4.543 3.288; H 1.014 -2.077 0.848; H -0.306 -1.692 -1.761; H 1.432 1.843 -0.583; H -1.875 -1.485 0.613", "forms_compared_with_outer_waters": {"about": "Each is from its own search, and as DFT left it. Their free energies are by ωB97M-V and the learned potential's vibrations, and are unsure by about 10 kJ/mol. ", "forms": [{"form": "[Te(C₆H₅O₇)(OH)₄]⁻", "spin": "singlet", "shape": "octahedral", "donors": {"alcohol O of C₆H₅O₇": 1, "carboxyl O (like atom 4) of C₆H₅O₇": 1, "OH": 4}, "the_ligands'_movable_protons_are_on": {"carboxyl O (like atom 4)": 1}, "free_energy_kJ_per_mol": 0}, {"form": "[TeO(C₆H₅O₇)(OH)₂]⁻", "spin": "singlet", "shape": "octahedral", "donors": {"alcohol O of C₆H₅O₇": 1, "carboxyl O (like atom 4) of C₆H₅O₇": 1, "carboxyl O (like atom 2) of C₆H₅O₇": 1, "OH": 2, "O": 1}, "the_ligands'_movable_protons_are_on": {"carboxyl O (like atom 4)": 1}, "free_energy_kJ_per_mol": 6}]}, "its_clusters_with_outer_waters": [{"hydrogen_bonds_given_to_the_outer_waters": 3, "hydrogen_bonds_taken_from_them": 7, "ωB97M-V_charge_on_them_e": -0.09, "B3LYP-D4_bonds_to_the_centre_Å": {"alcohol O of C₆H₅O₇": [1.998], "carboxyl O (like atom 4) of C₆H₅O₇": [2.063], "OH": [1.925, 1.943, 1.945, 1.965]}, "ωB97M-V_chemical_potential_less_that_with_no_outer_waters_kJ_per_mol": -13.0}], "the_first_cluster's_B3LYP-D4_atoms_Å": "Te 0.000 0.000 0.000; O 0.841 1.273 1.291; C 0.326 2.531 1.710; C -1.216 2.581 1.696; C -1.877 2.385 0.350; O -1.505 1.354 -0.397; O -2.759 3.123 -0.057; C 0.851 2.654 3.164; C 0.234 3.707 4.061; O 0.237 4.950 3.653; O -0.227 3.413 5.166; C 0.908 3.640 0.779; O 1.177 3.344 -0.407; O 1.069 4.792 1.279; H -1.558 3.545 2.088; H -1.585 1.786 2.364; H 0.693 1.682 3.639; H 1.935 2.843 3.134; O 1.446 -1.261 0.320; O -0.840 -1.145 -1.300; O 1.002 0.914 -1.422; O -1.165 -0.744 1.365; H 0.603 4.992 2.688; H 1.895 -1.148 1.213; H -0.198 -1.379 -2.053; H 1.138 1.855 -1.092; H -0.673 -0.811 2.251; O 3.654 1.298 1.527; H 4.128 1.318 0.659; H 2.708 1.372 1.293; O 2.734 -0.975 2.628; H 3.363 -1.688 2.817; H 3.270 -0.197 2.324; O -0.703 0.693 5.670; H -0.508 1.649 5.546; H -0.305 0.464 6.523; O 0.792 -1.885 -3.227; H 1.656 -1.453 -3.071; H 0.940 -2.840 -3.010; O 1.143 -4.486 -2.448; H 0.984 -4.364 -1.477; H 0.425 -5.061 -2.753; O 3.675 5.789 0.836; H 2.753 5.503 1.020; H 4.180 5.512 1.615; O 0.098 -1.033 3.651; H 1.049 -0.922 3.444; H -0.121 -0.377 4.355; O 3.709 4.023 -1.363; H 2.773 3.798 -1.167; H 3.918 4.653 -0.639; O 3.192 -0.418 -2.325; H 2.434 0.082 -1.938; H 3.395 -1.094 -1.660; O -1.115 5.485 6.832; H -1.373 5.052 7.659; H -0.809 4.752 6.254; O 4.862 1.538 -0.941; H 4.485 2.429 -1.144; H 4.376 0.915 -1.519; O 0.728 -3.937 0.194; H 1.336 -4.390 0.797; H 0.960 -2.982 0.268"}, {"species": "[TeO(C₆H₅O₇)(OH)₃]²⁻", "spin": "singlet", "coordination_number": 6, "shape": "octahedral", "opposite_each_other": ["O and OH", "OH and alcohol O of C₆H₅O₇", "OH and carboxyl O (like atom 2) of C₆H₅O₇"], "bonds_to_the_centre": [{"donor": "alcohol O of C₆H₅O₇", "B3LYP-D4_lengths_Å": [1.998], "ωB97M-V_bond_orders": [0.52]}, {"donor": "carboxyl O (like atom 2) of C₆H₅O₇", "B3LYP-D4_lengths_Å": [2.114], "ωB97M-V_bond_orders": [0.39]}, {"donor": "O", "B3LYP-D4_lengths_Å": [1.872], "ωB97M-V_bond_orders": [0.86]}, {"donor": "OH", "B3LYP-D4_lengths_Å": [1.968, 1.968, 1.973], "ωB97M-V_bond_orders": [0.61, 0.61, 0.62]}], "ωB97M-V_charges_e": {"Te": 2.78, "C₆H₅O₇": -2.22, "O": -1.07, "OH, on average": -0.5}, "the_ligands'_movable_protons_are_on": {"carboxyl O (like atom 4)": 1}, "most_positive_proton": {"on": "O", "ωB97M-V_charge_e": 0.415, "B3LYP-D4_bond_length_Å": 0.975}, "ωB97M-V_levels_eV": {"highest filled": -9.678, "lowest empty": -0.158}, "ωB97M-V_dipole_D": 12.27, "ωB97M-V_SMD_solvation_energy_kJ_per_mol": -735.0, "B3LYP-D4_zero_point_energy_kJ_per_mol": 423.9, "symmetry_number": 0.5, "searched": {"relaxations by the learned potential": 308, "constitutions ranked by DFT": 32, "forms that DFT began to relax": 9}, "other_forms": [{"form": "[TeO(C₆H₄O₇)(OH)₂]²⁻", "spin": "singlet", "shape": "octahedral", "donors": {"alcohol O of C₆H₄O₇": 1, "carboxyl O (like atom 4) of C₆H₄O₇": 1, "carboxyl O (like atom 2) of C₆H₄O₇": 1, "OH": 2, "O": 1}, "free_energy_above_it_with_no_outer_waters_kJ_per_mol": {"ωB97M-V": 8.9, "PBE0-D3(BJ)": 9.9, "r²SCAN-D4": 10.3, "LC-ωPBE-D3(BJ)": 9.6}}], "B3LYP-D4_harmonic_wavenumbers_cm⁻¹": "37 66 70 101 112 123 144 157 161 197 210 218 242 246 254 265 269 285 298 299 313 335 362 423 458 485 551 562 568 570 579 612 641 684 693 697 712 765 823 856 911 916 940 953 995 1031 1045 1051 1080 1122 1231 1252 1282 1304 1310 1321 1368 1390 1403 1421 1446 1567 1711 1725 2570 3072 3084 3124 3161 3178 3725 3731", "B3LYP-D4_atoms_Å": "Te 0.000 0.000 0.000; O 1.479 -0.509 1.242; C 2.725 -0.792 0.625; C 3.812 -0.236 1.540; C 3.713 1.275 1.796; O 2.988 1.978 1.027; O 4.397 1.733 2.746; C 2.870 -2.332 0.378; C 2.119 -3.159 1.405; O 0.822 -3.323 1.223; O 2.678 -3.686 2.360; C 2.800 -0.158 -0.783; O 1.649 0.177 -1.310; O 3.856 -0.071 -1.395; H 4.802 -0.438 1.103; H 3.775 -0.769 2.502; H 3.931 -2.608 0.407; H 2.469 -2.587 -0.613; O -0.328 -1.776 -0.494; O -1.312 0.060 1.466; O 0.351 1.886 0.458; O -1.172 0.662 -1.436; H 0.408 -2.731 0.488; H -1.780 -0.794 1.497; H 1.316 1.958 0.713; H -1.143 1.636 -1.454", "its_clusters_with_outer_waters": [{"hydrogen_bonds_given_to_the_outer_waters": 2, "hydrogen_bonds_taken_from_them": 10, "ωB97M-V_charge_on_them_e": -0.47, "B3LYP-D4_bonds_to_the_centre_Å": {"alcohol O of C₆H₅O₇": [2.0], "carboxyl O (like atom 2) of C₆H₅O₇": [2.1], "O": [1.891], "OH": [1.945, 1.962, 1.975]}, "ωB97M-V_chemical_potential_less_that_with_no_outer_waters_kJ_per_mol": -15.5}], "the_first_cluster's_B3LYP-D4_atoms_Å": "Te 0.000 0.000 0.000; O 1.356 -0.304 1.439; C 2.694 -0.449 0.994; C 3.585 0.252 2.016; C 3.275 1.738 2.204; O 2.581 2.346 1.346; O 3.781 2.293 3.225; C 3.059 -1.964 0.827; C 2.273 -2.848 1.768; O 1.057 -3.188 1.421; O 2.749 -3.265 2.827; C 2.865 0.149 -0.419; O 1.763 0.352 -1.086; O 3.973 0.322 -0.915; H 4.639 0.163 1.715; H 3.489 -0.262 2.983; H 4.130 -2.104 1.011; H 2.835 -2.289 -0.198; O 0.025 -1.828 -0.485; O -1.461 -0.100 1.305; O 0.094 1.931 0.405; O -1.088 0.404 -1.561; H 0.688 -2.669 0.605; H -1.933 -0.969 1.184; H 0.982 2.105 0.828; H -1.507 1.316 -1.552; O 1.446 -2.312 -2.855; H 1.043 -2.100 -1.981; H 2.136 -1.630 -3.012; O -3.156 2.117 1.001; H -4.071 1.809 1.083; H -2.603 1.315 1.141; O -2.370 -2.608 0.638; H -1.563 -2.545 0.075; H -3.114 -2.588 0.017; O -0.512 -0.673 -4.044; H -0.825 -0.323 -3.181; H 0.151 -1.348 -3.770; O 1.256 1.506 -4.237; H 0.993 2.088 -3.488; H 0.591 0.780 -4.237; O 5.254 0.931 5.064; H 4.719 1.416 4.385; H 5.563 1.620 5.670; O -2.391 2.735 -1.543; H -3.152 2.672 -2.140; H -2.758 2.604 -0.631; O 3.180 4.916 3.635; H 3.402 3.961 3.478; H 3.618 5.135 4.470; O 3.323 -0.288 -3.648; H 2.648 0.402 -3.853; H 3.691 -0.007 -2.787; O 0.443 3.247 -2.144; H 0.515 2.802 -1.275; H -0.523 3.324 -2.243; O 1.112 -4.813 4.485; H 1.659 -4.270 3.875; H 0.257 -4.888 4.036; O 5.321 -2.556 3.672; H 5.758 -3.398 3.861; H 4.426 -2.808 3.355"}], "run_times": ["a search by a learned potential (OrbMol-v2, with a cheap continuum), with single points and forces by B3LYP-D4 in C-PCM water in PySCF, 3 runs (29 to 30 atoms): 807 to 1,332 s each on 16 vCPUs (AMD EPYC).", "relaxation of the likeliest forms by B3LYP-D4 in C-PCM water, in PySCF, 3 runs (27 to 29 atoms): 404 to 858 s each on 16 vCPUs (AMD EPYC, Intel Xeon).", "a search by a learned potential (OrbMol-v2, with a cheap continuum), with single points by B3LYP-D4 in C-PCM water in PySCF (3 atoms): 18 s on 8 vCPUs (AMD EPYC).", "relaxation of the likeliest forms by B3LYP-D4 in C-PCM water, in PySCF (3 atoms): 17 s on 4 vCPUs (AMD EPYC).", "vibrations by B3LYP-D4 in C-PCM water, in PySCF (3 atoms): 5 s on 4 vCPUs (AMD EPYC).", "def2-TZVPD single points in PySCF, in four functionals in SMD water, and in ωB97M-V also in C-PCM and a vacuum (3 atoms): 11 s on 4 vCPUs (AMD EPYC).", "def2-TZVPD single points in PySCF, in four functionals in SMD water, and in ωB97M-V also in C-PCM and a vacuum, 11 runs (23 to 27 atoms): 976 to 1,490 s each on 8 vCPUs (AMD EPYC, Intel Xeon).", "vibrations by B3LYP-D4 in C-PCM water, in PySCF, 5 runs (23 to 27 atoms): 1,435 to 2,001 s each on 16 vCPUs (AMD EPYC, Intel Xeon).", "a search of outer waters by a learned potential (OrbMol-v2, with a cheap continuum), 3 runs (60 to 63 atoms): 1,230 to 1,683 s each on 32 vCPUs (AMD EPYC).", "relaxation with outer waters by B3LYP-D4 in C-PCM water, in PySCF, 3 runs (60 to 63 atoms): 1,623 to 2,675 s each on 32 vCPUs (AMD EPYC, Intel Xeon).", "def2-TZVPD single points in PySCF, in three functionals in SMD water (60 atoms): 2,050 s on 32 vCPUs (AMD EPYC).", "def2-TZVPD single points in PySCF, in three functionals in SMD water, 2 runs (62 to 63 atoms): 1,519 to 1,641 s each on 60 vCPUs (AMD EPYC).", "vibrations with outer waters by B3LYP-D4 in C-PCM water, in PySCF, 8 runs (62 to 63 atoms): 3,066 to 7,016 s each on 32 vCPUs (AMD EPYC, Intel Xeon)."]}